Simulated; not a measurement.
{"formula": "Pa2SCl8", "space_group": "C2/m", "property": "band gap", "method": {"name": "HSE06, without phonons or spin–orbit coupling, but for the values that name the coupling", "program": "dft", "known_error": "In our three tests on gaps that end in an empty f level, HSE06 without spin–orbit coupling lay 0 to 1.1 eV above the measured optical gap."}, "notes": ["The change that spin–orbit coupling makes to the gap is from HSE06 made self-consistent with it.", "Coordinates of k are in the reciprocal axes of the conventional cell.", "The remaining notes are on the crystal's structure and ground state.", "Few compounds of Pa have been made, so a missing competing phase is likelier than usual."], "caution": "The crystal's structure or ground state is in some doubt; see the notes after the results.", "values": {"band_gap_eV": 2.66, "gap_type": "direct", "valence_top_at": "Γ", "conduction_bottom_at": "Γ", "least_direct_gap_eV": 2.66, "band_gap_with_spin_orbit_eV": 2.45, "gap_type_with_spin_orbit": "indirect, but nearly direct", "least_direct_gap_with_spin_orbit_eV": 2.47}, "structure": {"cell": {"a": 13.462, "b": 8.405, "c": 7.291, "beta": 113.3}, "sites": [["Pa", "4i", 0.1931, 0, 0.0058], ["S", "2a", 0, 0, 0], ["Cl", "4i", 0.1286, 0, 0.6372], ["Cl", "4i", 0.2903, 0, 0.3761], ["Cl", "8j", 0.139, 0.313, 0.003]], "relaxed_in": "r²SCAN+rVV10", "starting_structure": "a calculated one from the Alexandria database"}, "ground_state": {"method": "r²SCAN+rVV10", "program": "dft", "energy_above_hull_meV_per_atom": 58, "band_gap_eV": 1.83, "band_gap_with_spin_orbit_eV": 1.59, "magnetic_order": "none"}, "notes_on_the_results": {"notes": ["The valence bands are as high at the zone-boundary point k = (0.5, 0.5, 0), to within 0.01 eV.", "The remaining notes are on the crystal's structure and ground state.", "The crystal's relaxation moved far from the starting structure."]}, "run_times": {"this_property": ["HSE06 single point with band energies, 2 runs (11 atoms): 69 s (12 k-points, bands at 2 k-points) and 3.2 min (30 k-points, bands at 7 k-points) on 16 vCPUs (Intel Xeon).", "HSE06+SOC single point with band energies (11 atoms, 12 k-points, bands at 2 k-points): 5.4 min on 16 vCPUs (Intel Xeon).", "Together these used 2.6 vCPU-hours."]}}